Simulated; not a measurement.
{"formula": "Ca2Ni12P7", "space_group": "P-6", "property": "plasma frequency and Fermi velocity", "method": {"name": "r²SCAN", "program": "The DFT code and BoltzTraP2 26.3.1", "known_error": "In our tests on 28 metals, its plasma frequencies missed the measured ones by 13% in the median and were mostly too high, most of all in the magnets Fe and FeSn, at 1.7 and 2.6 times the measured."}, "notes": ["BoltzTraP2 interpolated the bands from 741 irreducible k-points. The sums over the Fermi surface are at 300 K, without spin–orbit coupling. The plasma frequency is Drude's, unscreened. All electrons are taken to have one mean free path λ, which isn't calculated. Correlations that make electrons heavier are left out."], "values": {"plasma_frequency_eV": 2.51, "rms_fermi_velocity_1e5_m_per_s": 2.03, "resistivity_times_mean_free_path_1e-16_ohm_m2": 17.6, "lowest_plasma_frequency_eV": 1.85, "highest_plasma_frequency_eV": 3.47, "resistivity_times_mean_free_path_along_best_axis_1e-16_ohm_m2": 10.1, "resistivity_times_mean_free_path_along_worst_axis_1e-16_ohm_m2": 28.0}, "structure": {"cell": {"a": 9.007, "c": 3.651}, "sites": [["Ca", "1a", 0, 0, 0], ["Ca", "1d", "1/3", "2/3", 0.5], ["Ni", "3j", 0.0989, 0.393, 0], ["Ni", "3j", 0.3929, 0.2118, 0], ["Ni", "3k", 0.0466, 0.7627, 0.5], ["Ni", "3k", 0.5472, 0.1201, 0.5], ["P", "1e", "2/3", "1/3", 0], ["P", "3j", 0.0744, 0.6294, 0], ["P", "3k", 0.2643, 0.038, 0.5]], "relaxed_in": "r²SCAN", "starting_structure": "a calculated one from the Materials Cloud three-dimensional crystals database, as copied in the data set Massive Atomic Diversity"}, "ground_state": {"method": "r²SCAN", "program": "dft", "energy_above_hull_meV_per_atom": 17, "magnetic_order": "none"}, "notes_on_the_results": {"notes": ["The plasma frequency is 1.85 eV in the ab plane and 3.47 along c, with a root mean square of 2.51.", "The resistivity times λ is 28.0 × 10⁻¹⁶ Ω m² in the ab plane and 10.1 along c, with a harmonic mean of 17.6."]}, "run_times": {"this_property": ["r²SCAN single point with band energies, 8 runs (21 atoms, 275 k-points): from 16 s (bands at 35 k-points) to 74 s (bands at 371 k-points) on 16 vCPUs (AMD EPYC), summing to 7.0 min.", "BoltzTraP2, band interpolation and Boltzmann transport, 4 runs (21 atoms): from 4 s (9 bands, 35 irreducible k-points) to 6 s (10 bands, 741 irreducible k-points) on 4 vCPUs (AMD EPYC), summing to 18 s.", "Together these used 1.9 vCPU-hours."]}}